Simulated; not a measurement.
{"formula": "MgCrF6", "space_group": "R-3", "property": "phonon spectrum", "method": {"name": "harmonic phonons by finite displacements in r²SCAN+U", "program": "The DFT code for the forces and phonopy 4.13 for the interpolation, with our own scripts for the force constants and sums", "known_error": "In our tests of r²SCAN on magnetic insulators, mostly with a U, the highest optical frequency at Γ, without any longitudinal shift, was typically 1% from the measured one and at worst 35% (17 crystals), and the entropy, which lacks the spins' part, up to 22% too low (4)."}, "notes": ["The force constants are from frozen waves at 8 distinct wavevectors, on a superlattice that is at least 14 Å across.", "The LO–TO splitting is from Born charges and ε∞ found by perturbation theory with PBEsol+U, on the crystal as relaxed in PBEsol+U, with a U of 2.8 eV on Cr, so the longitudinal modes and the highest frequency are less sure than the rest.", "The optical frequencies at Γ are without the shift of the longitudinal modes.", "The sums over the modes are given whether or not the crystal survives to each temperature, and leave out anharmonicity, thermal expansion and the spins' part.", "An instability between the calculated wavevectors could be missed, as could a weak one to a uniform strain.", "The Debye temperature is that of a Debye spectrum with the same mean frequency, and can lie far from the usual one, which rests on the sound waves.", "The dispersion's lines are in the reciprocal axes of the conventional cell, and run from Γ up to the wave that doubles the primitive cell. A point with * is interpolated, which is least sure for the lowest branches, and can make a real mode imaginary. At ζ = 0 the longitudinal modes have their shift for that direction.", "Wavevectors q are in the reciprocal axes of the conventional cell.", "The remaining notes are on the crystal's structure and ground state.", "In our tests on five chlorides and bromides, the gap in r²SCAN with a U was up to 1.5 eV too narrow. We have tested no fluoride, whose gap may be several eV too narrow.", "r²SCAN+U can choose the wrong magnetic order, or give one to a crystal that really has none."], "values": {"has_imaginary_modes": false, "highest_frequency_cm-1": 724, "optical_frequencies_at_gamma_cm-1": [119, 119, 185, 186, 186, 236, 278, 284, 284, 307, 318, 318, 408, 414, 414, 423, 423, 594, 598, 598, 654], "highest_longitudinal_frequency_at_gamma_cm-1": 724, "frequencies_at_zone_boundary_cm-1": {"q = (0, 1/2, 1)": [81, 87, 127, 136, 152, 178, 193, 204, 215, 259, 269, 276, 290, 290, 316, 400, 414, 423, 432, 554, 608, 618, 638, 648], "q = (1/2, 0, 1/2)": [101, 120, 121, 126, 127, 167, 194, 228, 247, 271, 272, 280, 319, 350, 352, 357, 368, 392, 442, 476, 576, 587, 663, 715], "q = (0, 0, 3/2)": [112, 112, 119, 119, 153, 169, 218, 218, 259, 259, 261, 274, 345, 349, 349, 355, 355, 401, 448, 448, 581, 581, 664, 723]}, "dispersion_cm-1": {"(ζ, 0, 0)": {"ζ = 0": [0, 0, 0, 119, 119, 185, 186, 195, 236, 278, 284, 307, 318, 318, 319, 408, 414, 423, 423, 437, 594, 598, 654, 724], "ζ = 3/8*": [82, 96, 116, 129, 131, 168, 196, 205, 252, 265, 279, 294, 300, 322, 342, 373, 394, 410, 441, 464, 586, 599, 658, 711], "ζ = 3/4": [82, 108, 120, 127, 144, 170, 197, 217, 248, 258, 272, 280, 305, 342, 346, 361, 383, 421, 437, 461, 584, 617, 655, 701], "ζ = 9/8*": [80, 94, 122, 129, 132, 174, 203, 208, 251, 261, 276, 284, 317, 321, 343, 369, 398, 412, 428, 463, 590, 596, 658, 714], "ζ = 3/2": [81, 87, 127, 136, 152, 178, 193, 204, 215, 259, 269, 276, 290, 290, 316, 400, 414, 423, 432, 554, 608, 618, 638, 648]}, "(ζ, ζ, 0)": {"ζ = 0": [0, 0, 0, 119, 119, 185, 186, 195, 236, 278, 284, 307, 318, 318, 319, 408, 414, 423, 423, 437, 594, 598, 654, 724], "ζ = 1/6*": [58, 87, 94, 124, 129, 174, 194, 205, 242, 267, 287, 299, 304, 318, 345, 374, 396, 419, 439, 450, 583, 606, 658, 716], "ζ = 1/4": [83, 112, 123, 125, 138, 163, 192, 210, 242, 264, 287, 288, 297, 326, 354, 360, 379, 419, 446, 467, 578, 617, 656, 700], "ζ = 1/3*": [105, 113, 117, 138, 144, 157, 190, 214, 232, 260, 278, 285, 291, 315, 330, 381, 394, 419, 438, 494, 588, 629, 650, 676], "ζ = 1/2": [81, 87, 127, 136, 152, 178, 193, 204, 215, 259, 269, 276, 290, 290, 316, 400, 414, 423, 432, 554, 608, 618, 638, 648]}, "(0, 0, ζ)": {"ζ = 0": [0, 0, 0, 119, 119, 185, 186, 186, 246, 284, 284, 307, 318, 318, 318, 414, 414, 423, 423, 433, 598, 598, 654, 722], "ζ = 3/8*": [33, 33, 50, 122, 122, 183, 188, 188, 247, 283, 283, 304, 318, 318, 321, 406, 406, 429, 429, 429, 596, 596, 655, 723], "ζ = 3/4*": [67, 67, 96, 126, 126, 179, 196, 196, 251, 278, 278, 296, 321, 321, 330, 392, 392, 420, 437, 437, 590, 590, 658, 724], "ζ = 9/8*": [95, 95, 125, 125, 134, 175, 209, 209, 255, 267, 267, 284, 332, 332, 340, 374, 374, 407, 444, 444, 584, 584, 662, 724], "ζ = 3/2": [112, 112, 119, 119, 153, 169, 218, 218, 259, 259, 261, 274, 345, 349, 349, 355, 355, 401, 448, 448, 581, 581, 664, 723]}}, "density_of_states": {"bin_width_cm-1": 40, "percent_of_modes": [0, 2, 8, 12, 7, 7, 11, 11, 5, 6, 10, 3, 2, 0, 4, 5, 5, 3, 0]}, "mean_frequency_cm-1": 326, "mean_frequency_by_element_cm-1": {"Mg": 324, "Cr": 389, "F": 315}, "debye_temperature_of_the_mean_frequency_K": 625, "widest_gap_cm-1": 22, "branch_groups": [{"branches": 20, "range_cm-1": [0, 554], "kinetic_energy_percent": {"F": 76, "Mg": 15}}, {"branches": 4, "range_cm-1": [576, 724], "kinetic_energy_percent": {"F": 68, "Cr": 30}}], "zero_point_energy_meV_per_atom": 60.6, "vibrational_free_energy_meV_per_atom": {"50 K": 60, "100 K": 59, "200 K": 49, "298 K": 32, "600 K": -59, "1000 K": -236}, "vibrational_entropy_J_per_K_mol_atoms": {"50 K": 1.2, "100 K": 4.9, "200 K": 13.5, "298 K": 20.7, "600 K": 36.0, "1000 K": 48.3}, "isochoric_heat_capacity_J_per_K_mol_atoms": {"50 K": 2.9, "100 K": 8.5, "200 K": 16.2, "298 K": 19.9, "600 K": 23.4, "1000 K": 24.4}, "isochoric_specific_heat_at_298_K_J_per_g_K": 0.836, "mean_on_site_force_constant_N_per_m": {"Mg": 169, "Cr": 615, "F": 145}, "rms_displacement_along_one_axis_at_298_K_Å": {"Mg": 0.088, "Cr": 0.076, "F": 0.11}, "rms_displacement_along_one_axis_at_0_K_Å": {"Mg": 0.052, "Cr": 0.038, "F": 0.063}, "rms_displacement_by_axis_at_298_K_Å": {"Mg": {"c": 0.086, "perpendicular to c": 0.089}, "Cr": {"c": 0.074, "perpendicular to c": 0.077}, "F": {"c": 0.112, "perpendicular to c": 0.109}}}, "structure": {"cell": {"a": 5.019, "c": 13.201}, "sites": [["Mg", "3a", 0, 0, 0], ["Cr", "3b", 0, 0, 0.5], ["F", "18f", 0.0164, 0.3967, 0.2468]], "relaxed_in": "r²SCAN+U (U = 1 eV on Cr)", "starting_structure": "a measured one from the Crystallography Open Database"}, "ground_state": {"method": "r²SCAN+U", "program": "dft", "energy_above_hull_meV_per_atom": 0, "magnetic_order": "ferromagnetic"}, "notes_on_the_results": {"notes": ["The zone's boundary is listed only where a wave doubles the cell. The softest mode there has 53% of its kinetic energy on F, 31% on Cr and 15% on Mg.", "The forces are those of its calculated ferromagnetic order at 0 K."]}, "run_times": {"this_property": ["r²SCAN+U single point, 91 runs (spin-polarised): from 14 s (8 atoms, 288 k-points) to 79 s (32 atoms, 72 k-points) on 16 vCPUs (AMD EPYC), summing to 73 min.", "PBEsol+U single point, 6 runs (8 atoms, spin-polarised): from 5 s (98 k-points) to 12 s (432 k-points) on 4 vCPUs (AMD EPYC), summing to 46 s.", "PBEsol+U search for the lowest filling of the orbitals, 2 runs (8 atoms, 3×3×3 k-mesh, spin-polarised, light settings): 2 to 13 s each on 4 vCPUs (AMD EPYC).", "PBEsol+U relaxation (8 atoms, 6×6×6 k-mesh, spin-polarised, 7 steps): 17 s on 4 vCPUs (AMD EPYC).", "PBEsol+U single point with band energies (8 atoms, 432 k-points, bands at 247 k-points, spin-polarised): 8 s on 16 vCPUs (AMD EPYC).", "PBEsol+U single point with band energies (8 atoms, 432 k-points, bands at 28 k-points, spin-polarised): 12 s on 4 vCPUs (AMD EPYC).", "PBEsol+U DFPT permittivity and Born charges with their ground state (8 atoms, 6×6×6 k-mesh, 6×6×6 k-mesh for the field's response in a reduced basis, 10×10×10 k-mesh for the sum of the electric susceptibility, spin-polarised): 1.7 min on 16 vCPUs (AMD EPYC).", "phonopy, phonon spectrum and thermal properties from given force constants (8 atoms): 5 s on 4 vCPUs (AMD EPYC).", "phonopy, phonon density of states from given force constants (8 atoms): 4 s on 4 vCPUs (AMD EPYC).", "phonopy, phonon dispersion from given force constants (8 atoms): 2 s on 4 vCPUs (AMD EPYC).", "Together these used 20 vCPU-hours."]}}